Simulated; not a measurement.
{"formula": "BaZn2Al3", "space_group": "P6/mmm", "property": "orbital make-up of the electronic states", "method": {"name": "r²SCAN, with Löwdin's projections of the states", "program": "our DFT code", "known_error": "In our tests on 61 crystals, our DFT code and VASP agreed within 0.05 eV on a centre and 1 point on a share nine times in ten, but another choice of orbitals often changes a share by 10 to 60% of itself, and typically moves a centre by 0.1 eV, or by 0.3 for an early metal's d and 0.7 for a metal's p."}, "notes": ["Our DFT code projects the states on free atoms' orbitals, made orthogonal by Löwdin's method, and our own script averages over energy, so counts and shares are approximate.", "A shell's centre is the mean energy of the middle 80% of its filled states, over all its element's atoms, and its marks are the means around their 10% and 90% points. Its count includes its share of the bonds, so a formally empty shell has one too.", "In our tests against measurement (in arXiv:1505.05245 and arXiv:2007.11150), r²SCAN put the d states of Zn and Cd 1.6 to 3.2 eV too high.", "Energies are from the Fermi level, and states are counted down to −17 eV. A shell may have gaps between its marks, so its centre is a mean and needn't be a level. Weight in a distant band can pull a mark far out, and the centre too.", "Densities of states are of both spins, and are converged to about 5%, except beside narrow peaks and in dips. Those at the Fermi level are averaged over about 0.1 eV, so beside a steep edge they take in its tail.", "The rest of the states lies in shells that aren't named, such as most elements' outer s, or in no orbital, as between the atoms. Most metals' empty p shells aren't projected on, so their neighbours' counts and shares take in part of that weight.", "The empty d shell of Ba is projected on for the shares, and not for the counts.", "The d shell of Ba is wide enough to take in part of the neighbours' states, so its weight at the Fermi level can be too high.", "These states are calculated without spin–orbit coupling, which would split Ba 5p."], "structure": {"cell": {"a": 5.829, "c": 4.235}, "sites": [["Ba", "1a", 0, 0, 0], ["Zn", "2c", "1/3", "2/3", 0], ["Al", "3g", 0.5, 0, 0.5]], "relaxed_in": "r²SCAN", "starting_structure": "a calculated one from the Alexandria database"}, "values": {"filled_shells": {"Ba 5p": {"electrons_per_atom": 6.0, "centre_eV": -13.54, "lower_mark_eV": -13.7, "upper_mark_eV": -12.1}, "Zn 3d": {"electrons_per_atom": 9.9, "centre_eV": -7.87, "lower_mark_eV": -8.1, "upper_mark_eV": -7.6}, "Al 3p": {"electrons_per_atom": 2.8, "centre_eV": -3.19, "lower_mark_eV": -7.8, "upper_mark_eV": -0.7}}, "states_at_the_fermi_level_per_eV_per_atom": 0.39, "mean_states_per_eV_per_atom_in_ranges_from_the_fermi_level": {"−1.5 to 0 eV": 0.36, "−0.3 to 0 eV": 0.35, "0 to 0.3 eV": 0.44, "0 to 1.5 eV": 0.38}, "shares_at_the_fermi_level_percent": {"Al 3p": 44, "Ba 5d": 20, "Zn 3d": 1, "the rest": 35}, "states_at_the_fermi_level_per_eV_per_atom_of_its_element": {"Ba 5d": 0.47, "Zn 3d": 0.013, "Al 3p": 0.34}}, "ground_state": {"method": "r²SCAN", "program": "our DFT code", "energy_above_hull_meV_per_atom": 43, "magnetic_order": "none"}, "notes_on_the_results": {"notes": ["Within 1.5 eV of the Fermi level the density of states, per eV and atom and averaged over about 0.1 eV, is highest (0.55) at the lower end of that range. Within 1.5 eV of the Fermi level it is lowest (0.28) at −0.60 eV."]}, "run_times": {"this_property": ["Our DFT code, r²SCAN single point with density of states, 2 runs (6 atoms, 441 k-points, 2,704-point k-mesh for the density of states): 19 to 20 s each on 4 vCPUs (AMD EPYC).", "Of these, the runs added for the analysis of the shells (methods run: r²SCAN) used 80 vCPU-seconds.", "Of these, the runs added for the analysis of the Fermi level (methods run: r²SCAN) used 76 vCPU-seconds.", "A calculation may also rest on runs that weren't added for it."]}}